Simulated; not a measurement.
{"formula": "Cs2KTlO3", "space_group": "C2/m", "property": "effective masses", "method": {"name": "r²SCAN+rVV10 without spin–orbit coupling or phonons, as the bare bands' conductivity masses, averaged over each edge's carriers at 300 K", "program": "The DFT code and BoltzTraP2 26.3.1", "known_error": "We have no test on bands as narrow as its holes', whose masses depend strongly on the functional, and whose real carriers often hop as small polarons, while in our tests the electrons' masses of 12 semiconductors were 8% off HSE06's."}, "notes": ["A carrier's mass is the harmonic mean over directions.", "The distance to the next band is the least at one k-point, among the states within 0.1 eV of the edge.", "Coordinates of k are in the reciprocal axes of the conventional cell.", "The remaining notes are on the crystal's structure and ground state.", "The gap in r²SCAN+rVV10 is typically 20 to 30% too narrow, by our tests."], "caution": "Some of these results are doubtful; see the notes after them.", "structure": {"cell": {"a": 7.121, "b": 11.52, "c": 8.081, "beta": 101.56}, "sites": [["Cs", "4g", 0, 0.2132, 0], ["Cs", "4i", 0.1494, 0, 0.3551], ["K", "4h", 0, 0.2797, 0.5], ["Tl", "4i", 0.3636, 0, 0.8144], ["O", "4i", 0.3223, 0, 0.0802], ["O", "8j", 0.2439, 0.1525, 0.6892]], "relaxed_in": "r²SCAN+rVV10", "starting_structure": "a calculated one, made by putting other elements into a structure from the Materials Project or the Crystallography Open Database and relaxing it with the learned potential PET-OMat"}, "values": {"electron_mass_mₑ": 0.53, "electron_masses_by_direction_mₑ": {"at 8° from [101]": 0.46, "along b": 0.51, "along [10−1]": 0.64}, "electron_density_of_states_mass_mₑ": 0.51, "effective_density_of_conduction_states_at_300_K_per_cm3": 9.2e+18, "conduction_bottom_at": "Γ", "distance_to_the_next_conduction_band_eV": 1.48, "hole_mass_mₑ": 7.5, "hole_masses_by_direction_mₑ": {"at 3° from the normal to the ab plane": 3.4, "at 3° from a": 14, "along b": 31}, "hole_density_of_states_mass_mₑ": 11, "effective_density_of_valence_states_at_300_K_per_cm3": 9.8e+20, "valence_top_at": "zone-boundary point k = (0.5, 0.5, 0)", "distance_to_the_next_valence_band_eV": 0.0}, "ground_state": {"method": "r²SCAN+rVV10", "program": "dft", "energy_above_hull_meV_per_atom": 23, "magnetic_order": "none"}, "notes_on_the_results": {"notes": ["HSE06 puts the valence top at zone-boundary point k = (0, 0, 0.5), so the holes' masses may differ from these."]}, "run_times": {"this_property": ["r²SCAN+rVV10 single point with band energies, 5 runs (14 atoms, 30 k-points): from 8 s (bands at 179 k-points) to 39 s (bands at 320 k-points) on 16 vCPUs, summing to 80 s.", "BoltzTraP2, band interpolation and Boltzmann transport (14 atoms, 9 bands, 469 irreducible k-points): 5 s on 4 vCPUs (AMD EPYC).", "Together these used 22 vCPU-minutes."]}}